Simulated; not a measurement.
{"formula": "C7H7ClO2S", "space_group": "P2_1/c", "property": "effective masses", "method": {"name": "r²SCAN+rVV10 without spin–orbit coupling or phonons, as the bare bands' conductivity masses, averaged over each edge's carriers at 300 K", "program": "The DFT code and BoltzTraP2 26.3.1"}, "notes": ["A carrier's mass is the harmonic mean over directions.", "The distance to the next band is the least at one k-point, among the states within 0.1 eV of the edge.", "A density-of-states mass gives the effective density of states at 300 K, and can lie under the conductivity mass where a band isn't parabolic.", "Coordinates of k are in the reciprocal axes of the conventional cell.", "The remaining notes are on the crystal's structure and ground state.", "In a crystal of molecules, the gap in r²SCAN+rVV10 was typically 35 to 45% narrower than by G₀W₀ in our tests."], "structure": {"cell": {"a": 10.078, "b": 5.578, "c": 14.778, "beta": 113.92}, "sites": [["C", "4e", 0.0765, 0.1858, 0.3848], ["C", "4e", 0.0783, 0.2179, 0.632], ["C", "4e", 0.1368, 0.0229, 0.6987], ["C", "4e", 0.1533, 0.5541, 0.9113], ["C", "4e", 0.18, 0.1121, 0.1396], ["C", "4e", 0.2816, 0.0493, 0.7571], ["C", "4e", 0.2932, 0.534, 1.0016], ["H", "4e", 0.049, 0.25, 0.445], ["H", "4e", 0.1437, 0.182, 0.8691], ["H", "4e", 0.1664, 0.5502, 0.5971], ["H", "4e", 0.1724, 0.6194, 0.8477], ["H", "4e", 0.2748, 0.4982, 0.068], ["H", "4e", 0.3519, 0.5696, 0.3138], ["H", "4e", 0.3627, 0.1037, 0.4916], ["O", "4e", 0.0535, 0.6633, 0.204], ["O", "4e", 0.0634, 0.7267, 0.9332], ["S", "4e", 0.3454, 0.1865, 0.2303], ["Cl", "4e", 0.3931, 0.6884, 0.5232]], "relaxed_in": "r²SCAN+rVV10", "starting_structure": "a measured one from the Crystallography Open Database"}, "values": {"electron_mass_mₑ": 5.7, "electron_masses_by_direction_mₑ": {"at 11° from a": 2.9, "along b": 11, "at 11° from the normal to the ab plane": 12}, "electron_density_of_states_mass_mₑ": 5.4, "effective_density_of_conduction_states_at_300_K_per_cm3": 3.2e+20, "conduction_bottom_at": "Γ", "distance_to_the_next_conduction_band_eV": 0.0, "hole_mass_mₑ": 12, "hole_masses_by_direction_mₑ": {"at 4° from a": 8.4, "along b": 14, "at 4° from the normal to the ab plane": 21}, "hole_density_of_states_mass_mₑ": 11, "effective_density_of_valence_states_at_300_K_per_cm3": 8.9e+20, "valence_top_at": "near k = (0, 0.16, 0)", "distance_to_the_next_valence_band_eV": 0.0}, "ground_state": {"method": "r²SCAN+rVV10", "program": "dft", "energy_above_hull_meV_per_atom": 286, "magnetic_order": "none"}, "notes_on_the_results": {"notes": ["The valence band comes within 0.02 eV of its top at Γ too.", "The remaining notes are on the crystal's structure and ground state.", "Its volume ends 7% smaller than in the measured structure from which it began. The calculation leaves out thermal and zero-point expansion."], "on_the_method": {"known_error": "We have no test on crystals of molecules or on bands as narrow as its electrons' and holes', whose masses depend strongly on the functional, and whose real carriers often hop as small polarons."}}, "run_times": {"this_property": ["r²SCAN+rVV10 single point with band energies, 6 runs (72 atoms, 12 k-points): from 11 s (bands at 1 k-point) to 2.3 min (bands at 320 k-points) on 16 vCPUs, summing to 5.3 min.", "BoltzTraP2, band interpolation and Boltzmann transport (72 atoms, 14 bands, 186 irreducible k-points): 4 s on 4 vCPUs (AMD EPYC).", "Together these used 85 vCPU-minutes."]}}